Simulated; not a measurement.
{"material": "amorphous SiO₂/largely crystalline HfO₂ with an oxide layer of 50% Mg and 50% Sc, at 10.9×10¹⁴ cations/cm²", "family": "thinner and thicker dipole layers between amorphous silica and largely crystalline hafnia", "design": {"dopant": "Sc", "codopant": "Mg", "share": 50, "cations": 12}, "added_cations_1e14_per_cm2": {"Mg": 5.44, "Sc": 5.44}, "method": "Learned potentials made this structure. NEP89 quenched the two films, and PET-MAD relaxed them, and then, with every mass set to 25 u, melted the middle of the stack at 5000 K, held it at 3200 K for 4.5 ps, cooled it to 1400 K in 9 ps and then to 100 K, and relaxed it. r²SCAN in our DFT code at 500 eV (PAW, Γ point, dipole correction) then relaxed it for up to 12 steps, towards 0.12 eV/Å. Atoms tagged 0 stayed where the potentials put them, and those tagged 2 moved as one body. The undoped stacks' and crystalline oxides' values were calculated beforehand in our DFT code, with the same PAW files. A threshold shift is the vacuum step of a blank, which is the same stack with a layer of HfO₂, less this stack's. The blank's layer has as many cations as this one. What HSE06 adds to the blank is taken from a blank with eight. No cell was tested for whether bonds still join the silica to the hafnia.", "check_against_measurements": {"summary": "At these doses this method failed its check, on La, Al and Y. With 4 cations their shifts from the blank were 0.165 V off (root mean square), where predicting no shift gives 0.166, and with 12 they were 0.37 V off, against 0.29. From the stack with no layer, which wasn't the check's zero, they were 0.05 and 0.20 V off. At both doses the three came out in the measured order, and differences between them were 0.04 and 0.31 V off, against 0.26 and 0.47 for predicting none. The measured values were interpolated or scaled from other doses. The other elements, and the gap, thickness and energy, are unchecked.", "properties": {}}, "limits": "There is no silicon channel, gate metal or fixed charge, and the layer was put at the interface by hand. The potentials have no explicit long-range electrostatics. PET-MAD's energies favour large dipoles more than r²SCAN's do, so it probably exaggerates differences between layers. The slab's free faces can set its gap. The melt's height is fixed by an assumed volume for each oxide, which the added thickness mostly repeats.", "zero_of_the_shifts": "The blank only adds HfO₂ to HfO₂, which should shift nothing, yet its vacuum step lies 0.41 ± 0.05 V from that of the stack with no layer, for an unknown cause. So the zero of these shifts is unsure by about that much, and those from the blank were mostly more negative than the measured ones.", "cells": 127, "threshold_shift_V": {"mean": -0.558, "standard_error": 0.078}, "added_thickness_angstrom": {"mean": 2.678, "standard_error": 0.024}, "slab_gap_r2SCAN_plus_HSE06_opening_eV": {"mean": 5.029, "standard_error": 0.052}, "energy_per_cation_from_crystalline_oxide_eV": {"mean": 0.165, "standard_error": 0.02}, "single_cells_shifts_V": [-0.71, -0.37, 1.15, 0.64, -0.9, 0.1, -0.94, -2.23, 1.36, 0.53, -0.5, -0.1, -0.31, 1.18, -0.63, -0.69, -1.48, -1.46, -1.27, -1.5, -1.02, 1.09, -1.32, -0.93, -0.19, -1.51, -0.49, -0.74, -0.95, -2.31, 0.81, 0.53, 0.17, -0.5, -0.6, -0.88, -0.02, 0.17, -0.96, 0.71, -1.64, -0.54, -0.53, -1.57, 0.66, -0.64, -1.0, -0.02, 0.17, -1.34, -2.88, -1.02, -0.88, 0.59, -1.11, 0.22, 0.32, -1.66, 0.85, -0.91, -1.64, -1.16, -2.72, -0.2, -1.8, -0.81, -0.34, -1.15, -0.21, -1.05, -1.18, -1.01, -1.6, -1.18, -0.51, -0.54, -0.01, -1.52, 1.65, -0.39, -1.93, -0.26, -0.49, -0.67, 1.17, 0.48, -1.52, -0.27, -0.54, 0.44, -0.5, -0.59, -0.53, -0.91, -1.58, -0.51, -1.11, -1.81, -0.52, -0.02, -0.97, -1.16, -2.11, -0.61, 0.23, -0.1, -0.48, -1.18, -0.24, -0.24, 0.12, -0.76, -0.75, -1.08, 0.62, 0.73, -0.93, -0.52, -0.14, 0.4, -0.39, 0.66, 0.02, 0.15, -2.75, -0.94, 0.54], "report": "Means over 127 cells, each ± its standard error. Learned potentials melted, quenched and relaxed them, and r²SCAN relaxed their middles further.\nLeft out: 1 because an atom of the melt reached an outer face.\nThreshold shift from the blank: −0.56 ± 0.08 V. Single cells scatter by 0.88 V, with quartiles of −1.09, −0.54 and −0.01 V.\nThat is a dipole of −0.14 ± 0.02 D for each added cation, counted positive where the hafnia's side is positive.\nFrom the stack with no layer, the shift would be −0.15 ± 0.07 V. At this dose that zero came nearer the measurements, on the three elements that were compared.\nFormal ionic charges on the same atoms, with no electronic screening, would give −1.40 ± 0.34 V from the blank.\nIn 4 of the cells, HSE06 at fixed atoms moves the shift by −0.01 ± 0.03 V. That isn't included.\nMeasured with Mg alone, in other stacks: −0.2 V (Ritzenthaler et al., ICICDT 2015) and −0.5 V (Sato et al., VLSI Symposium 2008), both at unknown doses.\nMeasured with Sc alone, in other stacks: −0.05 V for a whole film of its oxide, with fixed charge taken out (Adachi et al., ECS Transactions 11(4), 157, 2007).\nMg: effective coordination number 4.2, with Mg–O bonds of 2.03 Å. Of its oxygens, 50% also bind Si and 51% Hf. Its depths have a standard deviation of 2.5 Å.\nSc: effective coordination number 4.8, with Sc–O bonds of 2.07 Å. Of its oxygens, 44% also bind Si and 55% Hf. Its depths have a standard deviation of 2.0 Å.\nAgainst the stack with no layer, Si–O–Si bridges change by −4.2 ± 0.2 a cell, and oxygens on just one Si by +8.5 ± 0.4. Against the blank, whose HfO₂ itself opens about two bridges, they change by −1.8 ± 0.2 and +3.7 ± 0.4.\nThickness added to the stack with no layer: +2.68 ± 0.02 Å. The melt was held 2.78 Å taller, by an assumed 25.5 Å³ for each added cation with its oxygen, so this thickness mostly repeats an input.\nGap of the whole slab: 5.03 ± 0.05 eV, against 5.10 in the blank. It is r²SCAN's mean of 3.96 eV, plus the 1.07 eV that HSE06 adds in 4 of the cells.\nIn r²SCAN the highest filled state lies 95% on O, with 35% in the two unmelted outer layers. In r²SCAN the lowest empty state lies 42% on O, 35% on Hf, 16% on Sc, with 47% in the two unmelted outer layers. A state's shares are as our DFT code divides it among the atoms, and another division would give other shares.\nEnergy to take in a cation from MgO (space group 225, relaxed in r²SCAN in VASP) and Sc₂O₃ (space group 206, relaxed in r²SCAN in VASP): +0.17 ± 0.02 eV. It includes what the fast quench leaves in the glass.\nThe blank's layer has as many cations as this one. What HSE06 adds to the blank is taken from a blank with eight. No cell was tested for whether bonds still join the silica to the hafnia.\nr²SCAN's root mean square force on the melted atoms was 0.18 eV/Å before it relaxed them. The largest force left in a cell has a median of 0.10 eV/Å, and is at most 1.52.", "run_times": ["melt and quench of 2 cells with the learned potential PET-MAD, 64 runs (171 atoms): 2,186 to 6,576 s each on 4 vCPUs (AMD EPYC, Intel Xeon).", "r²SCAN relaxation in our DFT code, 127 runs (171 atoms): 106 to 808 s each on 16 vCPUs (AMD EPYC, Intel Xeon).", "HSE06 single point in our DFT code, 4 runs (171 atoms): 643 to 748 s each on 16 vCPUs (AMD EPYC)."]}